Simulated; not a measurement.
{"series": "Pt in conducting carbides, on a non-metal's site", "what_changes": "the host", "about": "These values are gathered from the members' own records, and the series may have further members that aren't given here. A pair of members is compared in the methods that have both. The methods disagree on it if two put it in opposite orders, each by more than any stated margin, and it's otherwise too close to tell if one is within that margin. Signs are counted likewise. A percentage is null where the mean size is within the margin. Agreement between methods doesn't show that they're right.", "quantities": [{"quantity": "the solution energy from the guest's element, with the replaced atom going to its own pure element, in eV", "methods_and_checks": [{"for": ["TiC (C site)", "Ti₂AlC (C site)", "Ti₃SiC₂ (C site)", "Ti₃SiC₂ (Si site)", "V₂AlC (C site)", "ZrC (C site)", "NbC (C site)", "Mo₂C (C site)", "hexagonal MoC (C site)", "HfC (C site)", "TaC (C site)", "Ta₂AlC (C site)", "Ta₂C (C site)", "WC (C site)", "W₂C (C site)"], "about": "Calculated in the DFT code at 0 K, at r²SCAN's structures, which began from a learned potential's search. The other methods are single points. These solution energies haven't been checked against measurements."}, {"for": ["VC (C site)"], "about": "The other methods are single points. These solution energies haven't been checked against measurements."}], "members": [{"member": "TiC (C site)", "r²SCAN": 4.7, "PBEsol": 4.89, "RPBE": 4.49, "optB86b-vdW": 4.74}, {"member": "Ti₂AlC (C site)", "r²SCAN": 5.34, "PBEsol": 5.21, "RPBE": 5.0, "optB86b-vdW": 5.13}, {"member": "Ti₃SiC₂ (C site)", "r²SCAN": 4.47, "PBEsol": 4.46, "RPBE": 4.19, "optB86b-vdW": 4.49}, {"member": "Ti₃SiC₂ (Si site)", "r²SCAN": -0.13, "PBEsol": 0.4, "RPBE": 0.0, "optB86b-vdW": 0.22}, {"member": "VC (C site)"}, {"member": "V₂AlC (C site)", "r²SCAN": 5.5, "PBEsol": 5.55, "RPBE": 5.11, "optB86b-vdW": 5.38}, {"member": "ZrC (C site)", "r²SCAN": 3.25, "PBEsol": 3.48, "RPBE": 3.23, "optB86b-vdW": 3.4}, {"member": "NbC (C site)", "note": "Its own record lists a doubt.", "r²SCAN": 3.21, "PBEsol": 3.38, "RPBE": 3.21, "optB86b-vdW": 3.31}, {"member": "Mo₂C (C site)", "r²SCAN": 5.05, "PBEsol": 5.44, "RPBE": 5.08, "optB86b-vdW": 5.18}, {"member": "hexagonal MoC (C site)", "r²SCAN": 6.96, "PBEsol": 7.09, "RPBE": 6.74, "optB86b-vdW": 6.93}, {"member": "HfC (C site)", "r²SCAN": 3.91, "PBEsol": 4.08, "RPBE": 3.76, "optB86b-vdW": 3.97}, {"member": "TaC (C site)", "r²SCAN": 4.12, "PBEsol": 4.15, "RPBE": 4.03, "optB86b-vdW": 4.08}, {"member": "Ta₂AlC (C site)", "r²SCAN": 7.0, "PBEsol": 6.87, "RPBE": 6.48, "optB86b-vdW": 6.72}, {"member": "Ta₂C (C site)", "r²SCAN": 6.61, "PBEsol": 6.37, "RPBE": 6.18, "optB86b-vdW": 6.32}, {"member": "WC (C site)", "r²SCAN": 8.21, "PBEsol": 8.24, "RPBE": 7.93, "optB86b-vdW": 8.08}, {"member": "W₂C (C site)", "r²SCAN": 4.63, "PBEsol": 4.98, "RPBE": 4.66, "optB86b-vdW": 4.69}]}, {"quantity": "the migration barrier of the guest and a vacancy as a pair, along the easiest direction, in eV", "methods_and_checks": [{"for": ["TiC (C site)", "Ti₃SiC₂ (Si site)", "ZrC (C site)", "NbC (C site)", "hexagonal MoC (C site)", "HfC (C site)", "TaC (C site)", "WC (C site)"], "about": "Calculated in the DFT code at 0 K, at r²SCAN's structures, which began from a learned potential's search. The other methods are single points. In compounds, activation energies were on average 51% off the measured ones, and 9 of 10 were too high. That misses our mark for the values."}, {"for": ["VC (C site)"], "about": "The other methods are single points. In compounds, activation energies were on average 51% off the measured ones, and 9 of 10 were too high. That misses our mark for the values."}], "members": [{"member": "TiC (C site)", "r²SCAN": 2.82, "PBEsol": 2.71, "RPBE": 2.54, "optB86b-vdW": 2.76}, {"member": "Ti₃SiC₂ (Si site)", "r²SCAN": 0.62, "PBEsol": 0.71, "RPBE": 0.64, "optB86b-vdW": 0.67}, {"member": "VC (C site)"}, {"member": "ZrC (C site)", "r²SCAN": 3.49, "PBEsol": 3.37, "RPBE": 3.17, "optB86b-vdW": 3.48}, {"member": "NbC (C site)", "note": "Its own record lists a doubt.", "r²SCAN": 3.15, "PBEsol": 3.06, "RPBE": 2.88, "optB86b-vdW": 3.1}, {"member": "hexagonal MoC (C site)", "note": "A host atom's hop limits the path, and atoms can take wrong sites well under its top. Cycles with two host atoms on wrong sites weren't tried, so the barrier is an upper bound. Its own record lists a doubt.", "r²SCAN": 3.27, "PBEsol": 3.19, "RPBE": 2.98, "optB86b-vdW": 3.18}, {"member": "HfC (C site)", "r²SCAN": 4.07, "PBEsol": 3.89, "RPBE": 3.69, "optB86b-vdW": 3.98}, {"member": "TaC (C site)", "r²SCAN": 3.42, "PBEsol": 3.35, "RPBE": 3.15, "optB86b-vdW": 3.37}, {"member": "WC (C site)", "note": "A host atom's hop limits the path, and atoms can take wrong sites well under its top. Cycles with two host atoms on wrong sites weren't tried, so the barrier is an upper bound. Its own record lists a doubt.", "r²SCAN": 4.19, "PBEsol": 3.95, "RPBE": 3.81, "optB86b-vdW": 3.96}]}, {"quantity": "the activation energy at a fixed concentration of vacancies, in eV", "methods_and_checks": [{"for": ["TiC (C site)", "Ti₃SiC₂ (Si site)", "ZrC (C site)", "NbC (C site)", "hexagonal MoC (C site)", "HfC (C site)", "TaC (C site)", "WC (C site)"], "about": "Calculated in the DFT code at 0 K, at r²SCAN's structures, which began from a learned potential's search. The other methods are single points. In compounds, activation energies were on average 51% off the measured ones, and 9 of 10 were too high. That misses our mark for the values."}, {"for": ["VC (C site)"], "about": "The other methods are single points. In compounds, activation energies were on average 51% off the measured ones, and 9 of 10 were too high. That misses our mark for the values."}], "members": [{"member": "TiC (C site)", "r²SCAN": 2.59, "PBEsol": 2.4, "RPBE": 2.27, "optB86b-vdW": 2.52}, {"member": "Ti₃SiC₂ (Si site)", "r²SCAN": 0.58, "PBEsol": 0.69, "RPBE": 0.63, "optB86b-vdW": 0.67}, {"member": "VC (C site)"}, {"member": "ZrC (C site)", "r²SCAN": 3.28, "PBEsol": 3.11, "RPBE": 2.93, "optB86b-vdW": 3.24}, {"member": "NbC (C site)", "note": "Its own record lists a doubt.", "r²SCAN": 3.15, "PBEsol": 3.05, "RPBE": 2.85, "optB86b-vdW": 3.09}, {"member": "hexagonal MoC (C site)", "note": "A host atom's hop limits the path, and atoms can take wrong sites well under its top. Cycles with two host atoms on wrong sites weren't tried, so the barrier is an upper bound. Its own record lists a doubt.", "r²SCAN": 2.23, "PBEsol": 2.12, "RPBE": 2.0, "optB86b-vdW": 2.12}, {"member": "HfC (C site)", "r²SCAN": 3.88, "PBEsol": 3.64, "RPBE": 3.47, "optB86b-vdW": 3.74}, {"member": "TaC (C site)", "r²SCAN": 3.3, "PBEsol": 3.23, "RPBE": 3.0, "optB86b-vdW": 3.24}, {"member": "WC (C site)", "note": "A host atom's hop limits the path, and atoms can take wrong sites well under its top. Cycles with two host atoms on wrong sites weren't tried, so the barrier is an upper bound. Its own record lists a doubt.", "r²SCAN": 3.07, "PBEsol": 2.8, "RPBE": 2.73, "optB86b-vdW": 2.82}]}, {"quantity": "the binding energy of the lowest pair of the guest and a vacancy, positive where they attract, in eV", "methods_and_checks": [{"for": ["TiC (C site)", "Ti₃SiC₂ (Si site)", "ZrC (C site)", "NbC (C site)", "hexagonal MoC (C site)", "HfC (C site)", "TaC (C site)", "WC (C site)"], "about": "Calculated in the DFT code at 0 K, at r²SCAN's structures, which began from a learned potential's search. The other methods are single points. In compounds, activation energies were on average 51% off the measured ones, and 9 of 10 were too high. That misses our mark for the values."}, {"for": ["VC (C site)"], "about": "The other methods are single points. In compounds, activation energies were on average 51% off the measured ones, and 9 of 10 were too high. That misses our mark for the values."}], "members": [{"member": "TiC (C site)", "r²SCAN": 0.23, "PBEsol": 0.31, "RPBE": 0.27, "optB86b-vdW": 0.24}, {"member": "Ti₃SiC₂ (Si site)", "r²SCAN": 0.04, "PBEsol": 0.02, "RPBE": 0.01, "optB86b-vdW": -0.01}, {"member": "VC (C site)"}, {"member": "ZrC (C site)", "r²SCAN": 0.21, "PBEsol": 0.26, "RPBE": 0.23, "optB86b-vdW": 0.24}, {"member": "NbC (C site)", "note": "Its own record lists a doubt.", "r²SCAN": -0.01, "PBEsol": 0.01, "RPBE": 0.02, "optB86b-vdW": 0.01}, {"member": "hexagonal MoC (C site)", "note": "A host atom's hop limits the path, and atoms can take wrong sites well under its top. Cycles with two host atoms on wrong sites weren't tried, so the barrier is an upper bound. Its own record lists a doubt.", "r²SCAN": 1.05, "PBEsol": 1.07, "RPBE": 0.98, "optB86b-vdW": 1.06}, {"member": "HfC (C site)", "r²SCAN": 0.2, "PBEsol": 0.25, "RPBE": 0.22, "optB86b-vdW": 0.23}, {"member": "TaC (C site)", "r²SCAN": 0.12, "PBEsol": 0.13, "RPBE": 0.15, "optB86b-vdW": 0.13}, {"member": "WC (C site)", "note": "A host atom's hop limits the path, and atoms can take wrong sites well under its top. Cycles with two host atoms on wrong sites weren't tried, so the barrier is an upper bound. Its own record lists a doubt.", "r²SCAN": 1.13, "PBEsol": 1.15, "RPBE": 1.09, "optB86b-vdW": 1.14}]}]}